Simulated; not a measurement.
{"formula": "CuBr", "space_group": "F-43m", "property": "the electronic and static permittivities, Born charges and optical vibrations at Γ", "method": {"name": "the dielectric response, starting from the crystal as relaxed in r²SCAN+D4", "program": "our DFT code", "run_in": "r²SCAN+D4", "as_run": ["Our DFT code calculated the response to a field by perturbation theory in r²SCAN, and the vibrations at Γ from displacements in r²SCAN+D4, for the relaxed crystal."], "by_quantity": ["birefringence: r²SCAN, of the electrons alone, at long wavelengths; in size", "electronic permittivity: r²SCAN", "refractive index: r²SCAN, of the electrons alone, at long wavelengths"], "in_general": "Perturbation theory gives the electronic permittivity and, except in most magnets, the Born charges. Where it can't take the ground state's functional, another stands in. Harmonic vibrations give the ions' part. Against measurements, r²SCAN's electronic permittivity was typically 5% off (HSE06's 2%), at worst 31% high or 66% low, and the top frequency 3%. Across 120 crystals, r²SCAN's static permittivity was typically 4% off below 20, and 21% above. Our DFT code gives the electrons' response and force constants. A repeat uses VASP. Our own scripts take slopes where runs give only forces or Berry phases, impose symmetry and sum rules, find the modes, and apply Gonze and Lee's formulas.", "caveats": ["In our tests r²SCAN's ε∞ was 7% above measurement in GaAs, but 29% in Cu₂O, whose band edge has d states."]}, "notes": ["Our DFT code calculated the response to a field by perturbation theory in r²SCAN, and the vibrations at Γ from displacements in r²SCAN+D4, for the relaxed crystal."], "caution": "Some of these results are doubtful; see the notes after them.", "structure": {"cell": {"a": 5.627}, "sites": [["Cu", "4a", 0, 0, 0], ["Br", "4c", 0.25, 0.25, 0.25]], "relaxed_in": "r²SCAN+D4", "starting_structure": "a measured one from the Crystallography Open Database"}, "values": {"electronic_permittivity": "5.12 (in r²SCAN)", "static_permittivity": 7.1, "refractive_index": "2.262 (in r²SCAN)", "birefringence": "0 (in r²SCAN)", "lowest_optical_vibration_at_Γ_in_cm⁻¹": 139, "highest_vibration_at_Γ_without_the_longitudinal_shift_in_cm⁻¹": 139, "highest_vibration_at_Γ_with_the_longitudinal_shift_in_cm⁻¹": 163}, "notes_on_the_results": {"notes": ["Electronic permittivity ε∞, with the ions held: 5.12. Well below the gap and above the vibrations, the mean gives a refractive index of 2.262. In r²SCAN, whose gaps are usually too narrow, the least direct gap is only 0.93 eV, so the index and the figures that follow from it may be too large. In our tests r²SCAN's ε∞ was 7% above measurement in GaAs, but 29% in Cu₂O, whose band edge has d states.", "Born charges in e, as means over directions: Cu +1.10, Br −1.10.", "Static permittivity, with the ions free and the cell held: 7.07. The ions' part comes from the vibration at 139 cm⁻¹, whose kinetic energy is 56% Cu and 44% Br.", "Optical vibrations at Γ, without the longitudinal shift, in cm⁻¹: 139* (×3). Those marked * are infrared-active. With the field that a long polar wave brings, the highest frequency in any direction is 163 cm⁻¹."], "on_the_method": {"caveats": ["In r²SCAN, whose gaps are usually too narrow, the least direct gap is only 0.93 eV, so the index and the figures that follow from it may be too large."]}}, "run_times": {"this_calculation": ["Our DFT code, r²SCAN+D4 finite-difference Γ-point phonons with their ground state (2 atoms, 8×8×8 k-mesh): 15 s on 4 vCPUs (Intel Xeon).", "Our DFT code, r²SCAN DFPT permittivity and Born charges with their ground state (2 atoms, 8×8×8 k-mesh, 8×8×8 k-mesh for the field's response in a reduced basis): 28 s on 4 vCPUs (Intel Xeon).", "Together these used 2.9 vCPU-minutes."]}}